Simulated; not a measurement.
{"formula": "Ni3PdZn4", "space_group": "R-3m", "property": "relaxed structure and formation energy", "method": {"name": "r²SCAN", "program": "dft", "known_error": "On magnetic metals in our tests, it missed measured formation enthalpies by 0.08 eV per atom and volumes by 2% on average. Its competing phases and elements may have used any of our builds. Put on one zero, their energies agreed within 0.13 meV per atom in nine of ten, but about one magnetic run in fifty ended in another state."}, "notes": ["A learned potential took the relaxation's first steps, and DFT finished it. No distortion of lower symmetry was looked for, except any that an order of spins or orbitals brings, so the crystal may be unstable against one.", "The hull is built from a list of measured and predicted phases of these elements, in the same method. Most of those were relaxed by a learned potential and then loosely by DFT, which in a few left the potential's cell as it was.", "In our tests the cohesive energies of 22 transition metals missed by 0.4 eV per atom on average, and a compound carries its elements' errors in proportion.", "The states at the Fermi level are averaged over about 0.1 eV.", "A label such as Ni1 counts that element's sites, in the structure's order.", "The formation energy is relative to ferromagnetic fcc Ni, fcc Pd (ferromagnetic in r²SCAN, unlike the real metal; the moments lower that metal by about 10 meV per Pd atom) and hcp Zn.", "Our list of phases has no other structure of this formula, so none was compared."], "caution": "Some of these results are doubtful; see the notes after them.", "structure": {"cell": {"a": 4.098, "c": 20.17}, "sites": [["Ni", "3a", 0, 0, 0], ["Ni", "6c", 0, 0, 0.2506], ["Pd", "3b", 0, 0, 0.5], ["Zn", "6c", 0, 0, 0.1212], ["Zn", "6c", 0, 0, 0.3721]], "relaxed_in": "r²SCAN", "before_relaxation": {"source": "a calculated one from the Alexandria database", "space_group": "R-3m", "cell": {"a": 4.16, "c": 20.458}, "sites": [["Ni", "3a", 0, 0, 0], ["Ni", "6c", 0, 0, 0.2505], ["Pd", "3b", 0, 0, 0.5], ["Zn", "6c", 0, 0, 0.1213], ["Zn", "6c", 0, 0, 0.372]]}}, "values": {"formation_energy_eV_per_atom": -0.301, "energy_above_hull_meV_per_atom": 38, "cohesive_energy_eV_per_atom": 3.29, "band_gap_eV": 0.0, "states_at_fermi_level_per_eV_per_atom": 0.5, "unenhanced_sommerfeld_coefficient_mJ_per_K2_per_mol_of_atoms": 1.18, "density_g_per_cm3": 9.24, "volume_Å3_per_atom": 12.22, "magnetic_order": "ferromagnetic", "kind_of_order_is_decided_in_this_method": false, "dimensions_of_bonding": 3, "is_polar": false, "nearest_neighbours_Å": {"Ni–Zn": 2.44, "Pd–Zn": 2.54}, "neighbours": {"Ni1": "8 Zn (2 at 2.44 and 6 at 2.49 Å) and 6 Ni at 2.90 Å", "Ni2": "8 Zn at 2.45 to 2.61 Å, 3 Ni at 2.90 Å and 3 Pd at 2.91 Å", "Pd": "8 Zn (6 at 2.54 and 2 at 2.58 Å) and 6 Ni at 2.91 Å", "Zn1": "5 Ni (1 at 2.44, 3 at 2.49 and 1 at 2.61 Å), 3 Pd at 2.54 Å and 3 Zn at 2.89 Å", "Zn2": "7 Ni (1 at 2.45, 3 at 2.49 and 3 at 2.53 Å), 1 Pd at 2.58 Å and 6 Zn (3 at 2.84 and 3 at 2.89 Å)"}, "lowest_mixture_of_other_formulas": [{"formula": "NiZn", "space_group": "P4/mmm", "share_of_atoms": 0.75, "formation_energy_eV_per_atom": -0.254, "structure_is_from": "the Materials Project"}, {"formula": "PdZn", "space_group": "P4/mmm", "share_of_atoms": 0.25, "formation_energy_eV_per_atom": -0.596, "structure_is_from": "the Materials Project"}], "energy_above_that_mixture_meV_per_atom": 38}, "notes_on_the_results": {"notes": ["In a separate calculation of its elastic constants at 0 K, a strain lowered the structure's energy, so it came out mechanically unstable. These values are for it undistorted.", "The magnetic order is undecided, since the lowest states are too close to rank with confidence. DFT often gives a metal weak moments that the real one lacks, so this one's may not be real."]}, "run_times": {"relaxation_and_ground_state": ["The learned potential PET-OMat, first guess at the structure, which DFT may not use (8 atoms): 13 s on 4 vCPUs (AMD EPYC).", "r²SCAN single point, 10 runs: from 7 s (8 atoms, 392 k-points, light settings) to 31 s (16 atoms, 196 k-points, spin-polarised, light settings) on 4 vCPUs (AMD EPYC), summing to 3.2 min.", "r²SCAN single point (16 atoms, 196 k-points, spin-polarised, light settings): 21 s on 16 vCPUs (AMD EPYC).", "r²SCAN relaxation (8 atoms, 392 k-points, spin-polarised, 5 steps): 15 s on 16 vCPUs (AMD EPYC).", "r²SCAN single point with band energies (8 atoms, 864 k-points, bands at 213 k-points, spin-polarised): 15 s on 16 vCPUs (AMD EPYC).", "Together these used 27 vCPU-minutes."]}}